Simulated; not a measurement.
{"formula": "GdBe13", "space_group": "Fm-3c", "property": "Bader charges", "method": {"name": "r²SCAN, with Bader's analysis of the density", "program": "our DFT code", "known_error": "In our tests on over 100 crystals, our DFT code's and VASP's mean charges of an element differed by 0.01 e in the median, and by about 0.3 e at most, in perchlorates, where our DFT code's match a calculation with all the electrons."}, "notes": ["Sites are numbered by element in the order of the structure's list, and are given only where an element's atoms differ by 0.05 e or more.", "A Bader charge is not an oxidation state: in a salt it's usually smaller, and in an alloy it also counts how the atoms share the space.", "Our own script averages the atoms' charges, and gives any maximum of the density on a bond between two like atoms of a non-metal or metalloid to those atoms.", "Electrons between the atoms, as in an electride, count as an atom's unless the density has a maximum there.", "The remaining notes are on the crystal's structure and ground state.", "r²SCAN can choose the wrong magnetic order in a metal."], "values": {"mean_charges_e": {"Gd": 1.45, "Be": -0.11}, "charges_of_unlike_sites_e": {"Be1": -7.69, "Be2": 0.52}, "mean_basin_volumes_Å3": {"Gd": 16.5, "Be": 9.0}}, "structure": {"cell": {"a": 10.217}, "sites": [["Gd", "8a", 0.25, 0.25, 0.25], ["Be", "8b", 0, 0, 0], ["Be", "96i", 0, 0.1136, 0.1763]], "relaxed_in": "r²SCAN", "starting_structure": "a calculated one from the Materials Project"}, "ground_state": {"method": "r²SCAN", "program": "our DFT code", "energy_above_hull_meV_per_atom": 0, "magnetic_order": "antiferromagnetic"}, "run_times": {"this_property": ["Our DFT code, r²SCAN single point with Bader charges (56 atoms, 216 k-points, spin-polarised): 5.4 min on 16 vCPUs (AMD EPYC)."]}}